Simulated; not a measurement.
{"formula": "MgSc2S4", "space_group": "Fd-3m", "property": "lattice thermal conductivity", "of": {"temperature_K": 300}, "method": {"name": "the phonons' Boltzmann equation with three-phonon, four-phonon and isotope scattering, and wave-like tunnelling between branches, on forces from r²SCAN", "program": "The DFT code, phono3py 4.13 and FourPhonon 1.3, with our own scripts for the force constants", "known_error": "In our test of r²SCAN near 300 K on 44 crystals that are bonded in three dimensions, it lay typically 13% above single crystals' measured values and 50% above polycrystals', and one in ten was off by a factor of 2."}, "notes": ["The crystal is taken as perfectly ordered, and any mixing of its elements on one kind of site, as in a solid solution, would usually lower the conductivity, and greatly if their masses differ widely.", "The conductivity is a mean over directions, for the perfect lattice as it is at 0 K, whether or not that survives to this temperature.", "The force constants were fitted to the forces in 44 randomly displaced supercells, with Born charges found by perturbation theory with r²SCAN.", "The strongest bonds set the cubic forces' share, which says little of a loosely held atom.", "The carriers' medians are weighted by the heat that each mode carries, and that of the free path needn't be the product of the other two. These medians follow whichever modes still carry the heat, so more scattering can raise them.", "Branches are counted from the lowest at each wavevector.", "The phonons' mesh has 729 wavevectors, and a listed mode's share of the heat is that of all its equivalent wavevectors together. The modes nearest Γ also stand for the longer waves that the mesh misses, so their shares, and those of the lowest frequencies, depend on the mesh.", "Tunnelling between branches is in the conductivity, and is left out of the shares of the heat and of the medians.", "The grains' walls are taken to scatter every phonon.", "Wavevectors q are in the reciprocal axes of the conventional cell.", "The remaining notes are on the crystal's structure and ground state.", "The gap in r²SCAN is typically 20 to 30% too narrow, by our tests."], "values": {"conductivity_W_per_m_K": 10, "isotopically_pure_conductivity_W_per_m_K": 10, "conductivity_in_100_nm_grains_W_per_m_K": 5.2, "frequency_below_which_heat_is_carried_in_100_nm_grains_cm-1": {"50%": 76, "90%": 243}, "percent_of_heat_by_the_lowest_three_branches_in_100_nm_grains": 63, "lattice_thermal_diffusivity_mm2_per_s": 6.1, "isochoric_heat_capacity_MJ_per_m3_K": 1.71, "heat_carriers": {"median_free_path_nm": 130, "median_speed_km_per_s": 3.2, "median_lifetime_ps": 27, "percent_of_heat_capacity_that_carries_half_the_heat": 0.76}, "frequency_below_which_heat_is_carried_cm-1": {"50%": 56, "90%": 161}, "percent_of_heat_by_frequency_cm-1": {"0 to 25": 8, "25 to 50": 35, "50 to 75": 29, "75 to 100": 9, "100 to 125": 4, "125 to 150": 4, "150 to 175": 3, "175 to 200": 1, "200 to 225": 1, "225 to 250": 2, "over 250": 4}, "percent_of_heat_by_branch": {"1": 23, "2": 34, "3": 23, "4": 0, "5": 1, "6": 4, "7 to 42": 14}, "modes_that_carry_the_most_heat": [{"branch": 3, "at": "q = (1/9, 1/9, 1/9)", "equivalent_wavevectors": 8, "frequency_cm-1": 42, "speed_km_per_s": 6.9, "lifetime_ps": 71, "percent_of_heat": 9.1}, {"branch": 3, "at": "q = (1/3, 1/9, 1/9)", "equivalent_wavevectors": 24, "frequency_cm-1": 74, "speed_km_per_s": 6.0, "lifetime_ps": 22, "percent_of_heat": 4.4}, {"branch": 2, "at": "q = (1/9, 1/9, 1/9)", "equivalent_wavevectors": 8, "frequency_cm-1": 18, "speed_km_per_s": 3.0, "lifetime_ps": 160, "percent_of_heat": 4.0}, {"branch": 1, "at": "q = (1/9, 1/9, 1/9)", "equivalent_wavevectors": 8, "frequency_cm-1": 18, "speed_km_per_s": 3.0, "lifetime_ps": 160, "percent_of_heat": 4.0}, {"branch": 1, "at": "q = (2/9, 0, 0)", "equivalent_wavevectors": 6, "frequency_cm-1": 26, "speed_km_per_s": 3.7, "lifetime_ps": 150, "percent_of_heat": 3.8}, {"branch": 2, "at": "q = (2/9, 0, 0)", "equivalent_wavevectors": 6, "frequency_cm-1": 26, "speed_km_per_s": 3.7, "lifetime_ps": 150, "percent_of_heat": 3.8}, {"branch": 2, "at": "q = (1/3, 1/9, 1/9)", "equivalent_wavevectors": 24, "frequency_cm-1": 40, "speed_km_per_s": 3.3, "lifetime_ps": 59, "percent_of_heat": 3.7}, {"branch": 2, "at": "q = (2/9, 2/9, 0)", "equivalent_wavevectors": 12, "frequency_cm-1": 37, "speed_km_per_s": 3.7, "lifetime_ps": 77, "percent_of_heat": 3.4}], "heat_capacity_weighted_anharmonic_linewidth_percent_of_frequency": 1.1, "cubic_forces_at_classical_thermal_displacements_percent_of_harmonic": 18, "four_phonon_percent_of_heat_carrying_phonons_scattering": 6, "tunnelling_percent_of_conductivity": 4}, "structure": {"origin_choice": 2, "cell": {"a": 10.663}, "sites": [["Mg", "8a", 0.125, 0.125, 0.125], ["Sc", "16d", 0.5, 0.5, 0.5], ["S", "32e", 0.2577, 0.2577, 0.2577]], "relaxed_in": "r²SCAN", "starting_structure": "a measured one from the Crystallography Open Database"}, "ground_state": {"method": "r²SCAN", "program": "dft", "energy_above_hull_meV_per_atom": 0, "magnetic_order": "none"}, "notes_on_the_results": {"notes": ["The conductivity would be 6% higher without four-phonon scattering, and unchanged in the relaxation-time approximation.", "Our own correction for the longest sound waves, which phono3py's mesh samples poorly, gives 14% of the conductivity.", "Tunnelling isn't calculated again for the mean values without four-phonon scattering, with one isotope of each element and in grains, but is held at 0.46 W/(m K).", "By the fitted force constants, the lowest optical mode at Γ is 97 cm⁻¹, with 60% of its kinetic energy on Sc and 40% on S; and the lowest mode of the waves that double the cell, at L, is 63 cm⁻¹, moving the atoms mostly across the wavevector, with 51% of its kinetic energy on S and 44% on Sc.", "A separate calculation of its harmonic spectrum, by frozen waves, found no imaginary mode at its own wavevectors."]}, "run_times": {"this_property": ["Drawing of randomly displaced supercells: 1 s on 4 vCPUs (AMD EPYC).", "r²SCAN single point, 48 runs: from 8 s (42 atoms, 12 k-points) to 27 s (70 atoms, 12 k-points) on 16 vCPUs (AMD EPYC), summing to 13 min.", "r²SCAN DFPT permittivity and Born charges with their ground state (14 atoms, 4×4×4 k-mesh, further k-points of its own for the field's response): 14 s on 16 vCPUs (AMD EPYC).", "phono3py and FourPhonon, phonon Boltzmann transport with three-phonon scattering and randomly sampled four-phonon processes, after a fit of force constants to given forces (14 atoms, 729 three-phonon q-points): 1.8 min on 16 vCPUs (AMD EPYC).", "Together these used 4.1 vCPU-hours."]}}